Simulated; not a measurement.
{"formula": "Ni6ZnIn", "space_group": "P4/mmm", "property": "magnetocrystalline anisotropy and orbital moments", "method": {"name": "r²SCAN with spin–orbit coupling, in the projected form, by second variation, summed by tetrahedra, without the spins' canting", "program": "dft", "known_error": "On 20 ferromagnetic metals in our tests, given their measured structures and orders, it had the measured easy direction for 16 and the anisotropy constant within a factor of two for 10, but another order can reverse its sign. r²SCAN has no unique form for spins that can tilt. On 60 random magnets with small cells, in the DFT code but with smearing, older PAW data and coarser k-meshes, the spin–orbit part in its multicollinear form, which we trust less, differed from the projected form's by a median of 21%, and had the other sign for 6."}, "notes": ["The anisotropy is for 0 K, and includes the dipolar energy. We haven't tested the orbital moments against measurements.", "An element's sites are numbered as they come in the structure.", "The remaining notes are on the crystal's structure and ground state.", "r²SCAN can give a metal moments that are too large, or that the real one lacks, and can choose the wrong order."], "caution": "Some of these results are doubtful; see the notes after them.", "structure": {"cell": {"a": 5.142, "c": 3.588}, "sites": [["Ni", "2e", 0, 0.5, 0.5], ["Ni", "4j", 0.2396, 0.2396, 0], ["Zn", "1b", 0, 0, 0.5], ["In", "1d", 0.5, 0.5, 0.5]], "relaxed_in": "r²SCAN", "starting_structure": "a calculated one from the Alexandria database"}, "values": {"anisotropy_constant_MJ_per_m3": 0.014, "anisotropy_energy_meV_per_magnetic_atom": 0.0014, "easy_axis": "c", "direction_is_clear_of_the_k_point_error": false, "spin_magnetisation_T": 0.3, "orbital_moments_μB": {"spins along c": {"Ni1": 0.031, "Ni2": 0.03}, "spins along a": {"Ni1": 0.031, "Ni2": 0.03}}}, "ground_state": {"method": "r²SCAN", "program": "dft", "energy_above_hull_meV_per_atom": 59, "magnetic_order": "ferromagnetic"}, "notes_on_the_results": {"notes": ["Spin–orbit coupling is added to the collinear state by second variation. In r²SCAN the spin moments within atomic spheres are Ni1 0.46, Ni2 0.47 μB.", "The easy axis comes out as c. Spins at right angles to it, along a, cost 0.0014 meV per magnetic atom more, so K = 0.014 MJ/m³, to within about 0.044 from the k-points and how they are summed. K is too near its error, so which direction is easier isn't settled.", "In meV per magnetic atom, the energy along a less that along c is made of +0.0061 from spin–orbit coupling in second variation with smearing, −0.0047 from removing the smearing and +0.0000 from the dipolar fields between the atoms (without a sample's shape). Half the change in each element's spin–orbit energy is Ni +0.0060, Zn −0.0001, In +0.0003. That splits what two elements cause together equally between them, and would add up to the first part if second order were exact. The shares leave out what removing the smearing adds, so they are at best a rough guide to which element causes the anisotropy.", "Orbital moments are means over a site's atoms, projected on orthogonalised (Löwdin) atomic orbitals, in second variation, and positive where parallel to the atom's spin.", "The anisotropy field 2|K|/M would be 0.119 T and the hardness 0.44, but no field, magnetic hardness or energy product is given as a value, since K's sign isn't settled.", "The dipolar part is summed over the spin density of the run without spin–orbit coupling. It leaves out each atom's field on itself, taking an atom to be all the points that lie nearest to it.", "In its projected form, r²SCAN sees the spin density only along the direction that is being tested, so a tilt of the spins away from that direction has no exchange field. Symmetry lets the spins cant when they lie along some of these directions. The projected form leaves out the energy of that canting, which can exceed the whole anisotropy, and reverse its sign.", "The finest k-mesh has 3,456 points. The directions' energies are summed on it by tetrahedra, which have no smearing but converge more slowly with the k-mesh. The density, the spin and orbital moments and the elements' shares have a Gaussian smearing of 0.1 eV. The PAW data and the cutoff, of 528 eV, are the defaults of the DFT code."]}, "run_times": {"this_property": ["r²SCAN single point (8 atoms, 432 k-points, spin-polarised): 42 s on 4 vCPUs (Intel Xeon).", "NumPy and SciPy, dipolar sum over the spin density: 7 s on 4 vCPUs (Intel Xeon).", "r²SCAN single point with force-theorem magnetic anisotropy, continued from the converged state (8 atoms, 432 k-points, 3,456-point k-mesh for the non-self-consistent bands, spin-polarised): 7.4 min on 4 vCPUs (Intel Xeon).", "Together these used 33 vCPU-minutes."]}}